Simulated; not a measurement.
{"formula": "Ca2Mg2Zn15", "space_group": "R-3m", "property": "relaxed structure and formation energy", "method": {"name": "r²SCAN", "program": "dft", "known_error": "On alloys and other crystals with few anions or none in our tests, it missed measured formation enthalpies by 0.05 eV per atom and volumes by 1.5% on average. Its competing phases and elements may have used any of our builds. Put on one zero, their energies agreed within 0.13 meV per atom in nine of ten, but about one magnetic run in fifty ended in another state."}, "notes": ["A learned potential took the relaxation's first steps, and DFT finished it. No distortion of lower symmetry was looked for, except any that an order of spins or orbitals brings, so the crystal may be unstable against one.", "The hull is built from a list of measured and predicted phases of these elements, in the same method. Most of those were relaxed by a learned potential and then loosely by DFT, which in a few left the potential's cell as it was.", "The states at the Fermi level are averaged over about 0.1 eV.", "A label such as Zn1 counts that element's sites, in the structure's order.", "The formation energy is relative to fcc Ca, hcp Mg and hcp Zn.", "Our list of phases has no other structure of this formula, so none was compared."], "values": {"formation_energy_eV_per_atom": -0.202, "energy_above_hull_meV_per_atom": 29, "cohesive_energy_eV_per_atom": 1.76, "band_gap_eV": 0.0, "states_at_fermi_level_per_eV_per_atom": 0.33, "unenhanced_sommerfeld_coefficient_mJ_per_K2_per_mol_of_atoms": 0.78, "density_g_per_cm3": 5.9, "volume_Å3_per_atom": 16.43, "magnetic_order": "none", "dimensions_of_bonding": 3, "is_polar": false, "nearest_neighbours_Å": {"Zn–Zn": 2.58, "Mg–Zn": 2.74, "Ca–Zn": 3.15}, "neighbours": {"Ca": "18 Zn at 3.15 to 3.52 Å and 1 Mg at 3.15 Å", "Mg": "12 Zn (3 at 2.74, 3 at 2.86 and 6 at 3.03 Å), 1 Mg at 2.78 Å and 1 Ca at 3.15 Å", "Zn1": "8 Zn (4 at 2.59 and 4 at 2.66 Å), 2 Mg at 2.74 Å and 2 Ca at 3.52 Å [icosahedron]", "Zn2": "8 Zn at 2.59 to 2.76 Å, 2 Mg at 3.03 Å and 2 Ca at 3.20 Å", "Zn3": "8 Zn at 2.58 to 2.76 Å, 1 Mg at 2.86 Å and 3 Ca (1 at 3.15, 1 at 3.38 and 1 at 3.45 Å) [distorted icosahedron]"}, "lowest_mixture_of_other_formulas": [{"formula": "CaMgZn5", "space_group": "Pnma", "share_of_atoms": 0.368, "formation_energy_eV_per_atom": -0.263, "structure_is_from": "Alexandria"}, {"formula": "Ca4MgZn43", "space_group": "C222", "share_of_atoms": 0.361, "formation_energy_eV_per_atom": -0.207, "structure_is_by_analogy": true}, {"formula": "CaMg2Zn9", "space_group": "R-3m", "share_of_atoms": 0.271, "formation_energy_eV_per_atom": -0.221, "structure_is_from": "Alexandria"}], "energy_above_that_mixture_meV_per_atom": 29}, "structure": {"cell": {"a": 9.07, "c": 13.144}, "sites": [["Ca", "6c", 0, 0, 0.3454], ["Mg", "6c", 0, 0, 0.1057], ["Zn", "9d", 0.5, 0, 0.5], ["Zn", "18f", 0.297, 0, 0], ["Zn", "18h", 0.1623, 0.8377, 0.4858]], "relaxed_in": "r²SCAN", "before_relaxation": {"source": "a calculated one from the Alexandria database", "space_group": "R-3m", "cell": {"a": 9.206, "c": 13.334}, "sites": [["Ca", "6c", 0, 0, 0.3457], ["Mg", "6c", 0, 0, 0.1059], ["Zn", "9d", 0.5, 0, 0.5], ["Zn", "18f", 0.2964, 0, 0], ["Zn", "18h", 0.1622, 0.8378, 0.4843]]}}, "notes_on_the_results": {"notes": ["The relaxed crystal is itself among the listed phases, one from Alexandria.", "No lower state came from starting with parallel spins."]}, "run_times": {"relaxation_and_ground_state": ["The learned potential PET-MAD, first guess at the structure, which DFT may not use (19 atoms): 13 s on 4 vCPUs (AMD EPYC).", "r²SCAN single point, 2 runs (19 atoms): 11 s (108 k-points, light settings) and 16 s (32 k-points, spin-polarised) on 4 vCPUs (AMD EPYC).", "r²SCAN single point, 3 runs (19 atoms): from 9 s (108 k-points, spin-polarised, light settings) to 12 s (400 k-points) on 16 vCPUs (AMD EPYC), summing to 32 s.", "r²SCAN relaxation (19 atoms, 112 k-points, 5 steps): 12 s on 16 vCPUs (AMD EPYC).", "r²SCAN single point with band energies (19 atoms, 175 k-points, bands at 98 k-points): 19 s on 16 vCPUs (AMD EPYC).", "Together these used 19 vCPU-minutes."]}}